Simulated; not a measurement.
{"fragment": "Cl", "formula": "Cl", "covered_by": "F*, 25 in the cell, or 16.3 a nm²", "face": "NbSi₂(10-12)", "about": "Part of a network of reactions for the thermal atomic layer deposition of NbSi2 on itself. The slab was cut from the crystal at rev-vdW-DF2's lattice (a = 4.810, c = 6.607 Å), and is 7.6 Å thick, with its lowest 52% of atoms held and Si outermost. In rev-vdW-DF2 it had the lowest surface energy, by only 1 to 3%, of 24 endings of 6 low-index faces that aren't polar, each in its smallest cell, at chemical potentials midway between those of the film's equilibria with its two neighbouring solids. In rev-vdW-DF2's tests of this slab with Cl, CO and an adatom, a finer k-mesh than the energies' moved an energy of adsorption by up to 0.006 eV (0.5%), a wider cell (where the site was the same) by 0.01 eV (1.0%), and more held layers by 0.03 eV (2.5%), where the percentages are of those energies' mean size.", "method": "Plane-wave PAW DFT in our DFT code. rev-vdW-DF2 made the structures and vibrations, from starts that learned potentials proposed, and r²SCAN+rVV10, optB88-vdW and RPBE are single points on those structures. optB88-vdW is close kin to rev-vdW-DF2, so their agreement shows little. RPBE has no dispersion, so it binds large fragments too weakly, to the slab and to each other. A star marks what is adsorbed. Energies are electronic, with no zero-point energy unless they say so. PET-MAD ran with D3 dispersion. The slab is Nb27Si60, with its lowest 45 atoms held, in a cell of 1.53 nm² by 25 Å, with a dipole correction. Its k-mesh is 2×2 shifted for structures and 3×3 shifted for energies, which are extrapolated from a Gaussian smearing of 0.2 eV. Each energy had a search for lower electronic states. rev-vdW-DF2's also tested for a magnet, and the other methods have spin only where it found one. In a bond or a structure the slab's atoms are marked (s) and the layer's (l), and z is from the slab's highest atom under the layer alone. Atoms count as bonded within 1.22 times the sum of their covalent radii plus 0.1 Å, and hollows of different stacking aren't told apart. Wavenumbers are with the slab held still, so by the reduced mass the stretch of a bond to one of its atoms is too low, by up to about half where that atom is much the lighter. The layer is held still too, so the stretch of a heavy atom's bond to one of its light atoms can be several times too low. The layer's copies are spectators, and whatever the equation names is added to them. Every structure has that same count, which stay whole on the slab but are arranged anew, and its energy is taken against the layer alone, as its own search arranged it, which needn't be the lowest way. What is added can squeeze the spectators into the rest of a small cell, which can cost more than on a wide face at this coverage. Only a metal atom that is added, bare or in a complex, may bond to spectators, and not if one of its ligands is their like. Any other bond to one counts as another species, and so as another step. Whether such a layer would form, or last at a process's temperature, isn't tested here.", "the_layer_alone_in_rev-vdW-DF2": {"copies_by_their_bonds": {"F to 1 Si": 13, "F to 1 Nb and 1 Si": 10, "F to 2 Nb and 1 Si": 2}, "copies_under_a_slab_atom": 3, "it_rebuilds_the_face": "It moves atoms of the slab by up to about 1.6 Å."}, "known_errors": ["Against 9 binding energies of H, O and small molecules on Ru, Rh and Ir, derived from measurements, the mean absolute error was 0.33 eV (29% of the mean size) in rev-vdW-DF2, 0.49 (43%) in r²SCAN+rVV10, 0.33 (29%) in optB88-vdW and 0.29 (25%) in RPBE. In rev-vdW-DF2, all of them were too strong. RPBE's error is mostly that of NH₃ and two alkanes, which it binds too weakly or not at all. In rev-vdW-DF2, 7 differences between them of over 0.2 eV (0.61 on average) were 25% off, and 100% had the right sign. So rev-vdW-DF2 missed our pass mark (0.2 eV and 25%, with differences under 50% off and 85% right in sign). Trends between faces are barely tested. No measured case had a halogen, a precursor or a large ligand, or was on Mo or a compound.", "That check is of clean faces. Among spectators only two values were checked, water's binding among O on Ru and CO's barrier to burning among O on Rh (with 0.44 of a layer, against the measured 0.5), and the mean absolute error was 0.18 eV (20% of the mean size) in rev-vdW-DF2, 0.33 (37%) in r²SCAN+rVV10, 0.18 (21%) in optB88-vdW and 0.27 (30%) in RPBE. These are too few for a pass.", "A lower arrangement may exist. A fragment that is no step's reactant has seldom had such a start.", "Of 161 random states and tops on covered faces, a search twice as long from another seed found one lower by over 0.1 eV for 29 (18%), by 1.12 eV at most, and only a higher one for 25. It found one for 1 of the 2 that had none.", "In 14 random cases with no spin in the narrower cells, VASP's r²SCAN+rVV10 gave the saddles' heights over their two ends within 0.008 eV of this program's on average (1.0% of their mean size), and 0.04 eV at worst."], "search": "The learned potential PET-MAD relaxed 118 starts, and then 64 changes to the lowest. Some were set aside, as one of the slab's atoms left its site (23 starts). Another learned potential relaxed the lowest again. DFT relaxed 4 of the proposed structures.", "reaction": "Cl(g) → Cl*", "its_energy_eV": {"covered": {"rev-vdW-DF2": -2.76, "r²SCAN+rVV10": -2.73, "optB88-vdW": -2.85, "RPBE": -2.11, "range": "0.74 eV, 28% of their mean size (0.12 eV without RPBE)", "signs": "agree"}, "clean": {"rev-vdW-DF2": -3.73, "r²SCAN+rVV10": -3.81, "optB88-vdW": -3.67, "RPBE": -3.22}}, "rise_from_the_clean_face_eV": {"rev-vdW-DF2": 0.97, "r²SCAN+rVV10": 1.08, "optB88-vdW": 0.82, "RPBE": 1.12, "range": "0.30 eV, 30% of their mean size (0.26 eV without RPBE)", "signs": "agree"}, "in_rev-vdW-DF2": {"bonded": "Cl to 1 Si", "bonded_on_the_clean_face": "Cl to 1 Nb and 1 Si", "bonds_to_the_slab_Å": {"Cl1–Si(s)": [2.06]}, "bader_charge_e": -0.67, "work_function_eV": {"the_layer_alone": 6.32, "with_it": 6.34}, "to_the_nearest_spectators_Å": ["Cl1–F(l) 2.81", "Cl1–F(l) 2.98", "Cl1–F(l) 2.98"], "structure_Å": "Cl1 0.00 0.00 1.55; Si(s) 0.98 0.70 -0.12; F(l) 2.32 1.27 0.60; F(l) -1.24 -2.61 0.81; F(l) -2.58 -0.27 0.08"}, "notes_on_the_results": {"doubts": ["Cl*, with the layer, moves an atom of the slab by about 1.63 Å, so it doesn't simply lie on the face as that was cut."]}, "run_times": ["a search for a fragment's layers with the learned potential PET-MAD (123 atoms): 4,929 s on 16 vCPUs (AMD EPYC).", "anneals by molecular dynamics, and relaxations with a learned potential, and not DFT (112 atoms): 161 s on one shared H100.", "relaxations with a learned potential, and not DFT, 2 runs (112 to 113 atoms): 1 to 2 s each on one shared H100.", "rev-vdW-DF2 relaxation of a slab in our DFT code, 9 runs (112 to 113 atoms): 68 to 341 s each on 16 vCPUs (AMD EPYC, Intel Xeon).", "rev-vdW-DF2 single point on a slab in our DFT code, with a search for lower electronic states, 4 runs (112 to 113 atoms): 32 to 588 s each on 16 vCPUs (AMD EPYC, Intel Xeon).", "a search for a fragment's poses with the learned potential PET-MAD (88 atoms): 86 s on 16 vCPUs (AMD EPYC).", "a search for a fragment's poses among spectators with the learned potential PET-MAD (113 atoms): 1,200 s on 16 vCPUs (AMD EPYC).", "r²SCAN+rVV10 single point on a slab in our DFT code, with a search for lower electronic states, 2 runs (112 to 113 atoms): 146 to 463 s each on 16 vCPUs (AMD EPYC, Intel Xeon).", "optB88-vdW single point on a slab in our DFT code, with a search for lower electronic states, 2 runs (112 to 113 atoms): 67 to 81 s each on 16 vCPUs (AMD EPYC, Intel Xeon).", "RPBE single point on a slab in our DFT code, with a search for lower electronic states, 2 runs (112 to 113 atoms): 77 to 123 s each on 16 vCPUs (Intel Xeon).", "rev-vdW-DF2 force constants of an adsorbate by finite differences in our DFT code (113 atoms): 111 s on 16 vCPUs (AMD EPYC)."]}